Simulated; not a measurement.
{"series": "Core levels after adsorption of TaCl5 on α-Al₂O₃(0001)", "what_changes": "how the surface is ended", "about": "These values are gathered from the members' own records, and the series may have further members that aren't given here. A pair of members is compared in the methods that have both. The methods disagree on it if two put it in opposite orders, each by more than any stated margin, and it's otherwise too close to tell if one is within that margin. Signs are counted likewise. A percentage is null where the mean size is within the margin. Agreement between methods doesn't show that they're right.", "quantities": [{"quantity": "Ta 4f7/2 binding energy from the clean face's vacuum level, in eV", "methods_and_checks": ["Plane-wave PAW DFT in VASP 6.6.1, as the difference of total energies with and without a core hole, corrected on a surface for the hole's periodic images. Each functional takes the same structure, which r²SCAN+rVV10 in our DFT code relaxed, mostly from a learned potential's proposal. Each element's binding energies are tied to one measured line, so the functionals' agreement on their size shows little, and it's their changes between members that test them. The runs have a frozen core, and on our test molecules r²SCAN's 2p shifts of Al, Si, P and S were on average 6 to 7% larger than all-electron PySCF's, by up to 0.6 eV, and some metals' were off by as large a share or more. A small shift whose initial- and final-state parts nearly cancel can be off by a larger one. A member with unlike atoms of an element gives the sort that its note names. Unless the quantity names an element, that atom can be of another element from one member to the next, as the one that binds comes first. Outside metals each face has its own zero, its vacuum level, so a change of binding energy between faces includes that of their potentials, and spectra wouldn't show it as it stands. Members can differ in their site and coverage, and their own records have the known errors."], "members": [{"member": "bare α-Al₂O₃(0001)", "note": "4f7/2 of Ta in TaCl5, bonded to 5 Cl, and to 3 O of the surface; its own record has a doubt; its sort is unchecked against measurements. Its energy was slow to settle, probably as electrons drifted into a level that the hole pulls down, so every functional's value may include some or all of that transfer. Its values, but for PBEsol's, are from a second start, which stops sooner, with less transfer of electrons, and where a transfer is real the first may be the better.", "HSE06": 32.49, "PBEsol": 31.78}, {"member": "hydroxylated α-Al₂O₃(0001), with 15.3 bridging OH per nm²", "note": "4f7/2 of Ta in TaCl5, bonded to 5 Cl, and to O of the surface; its own record has a doubt; its sort is unchecked against measurements. Its energy was slow to settle, probably as electrons drifted into a level that the hole pulls down, so every functional's value may include some or all of that transfer. Its values, but for PBEsol's, are from a second start, which stops sooner, with less transfer of electrons, and where a transfer is real the first may be the better.", "r²SCAN": 31.35, "HSE06": 31.45, "PBEsol": 30.67}]}, {"quantity": "shift from free TaCl5's Ta bonded to 5 Cl, in eV", "methods_and_checks": ["Plane-wave PAW DFT in VASP 6.6.1, as the difference of total energies with and without a core hole, corrected on a surface for the hole's periodic images. Each functional takes the same structure, which r²SCAN+rVV10 in our DFT code relaxed, mostly from a learned potential's proposal. Each element's binding energies are tied to one measured line, so the functionals' agreement on their size shows little, and it's their changes between members that test them. The runs have a frozen core, and on our test molecules r²SCAN's 2p shifts of Al, Si, P and S were on average 6 to 7% larger than all-electron PySCF's, by up to 0.6 eV, and some metals' were off by as large a share or more. A small shift whose initial- and final-state parts nearly cancel can be off by a larger one. A member with unlike atoms of an element gives the sort that its note names. Unless the quantity names an element, that atom can be of another element from one member to the next, as the one that binds comes first. Outside metals each face has its own zero, its vacuum level, so a change of binding energy between faces includes that of their potentials, and spectra wouldn't show it as it stands. Members can differ in their site and coverage, and their own records have the known errors."], "members": [{"member": "bare α-Al₂O₃(0001)", "note": "4f7/2 of Ta in TaCl5, bonded to 5 Cl, and to 3 O of the surface; counted from free TaCl5's Ta bonded to 5 Cl; its own record has a doubt; its sort is unchecked against measurements. Its energy was slow to settle, probably as electrons drifted into a level that the hole pulls down, so every functional's value may include some or all of that transfer. Its values, but for PBEsol's, are from a second start, which stops sooner, with less transfer of electrons, and where a transfer is real the first may be the better.", "HSE06": -1.36, "PBEsol": -1.47}, {"member": "hydroxylated α-Al₂O₃(0001), with 15.3 bridging OH per nm²", "note": "4f7/2 of Ta in TaCl5, bonded to 5 Cl, and to O of the surface; counted from free TaCl5's Ta bonded to 5 Cl; its own record has a doubt; its sort is unchecked against measurements. Its energy was slow to settle, probably as electrons drifted into a level that the hole pulls down, so every functional's value may include some or all of that transfer. Its values, but for PBEsol's, are from a second start, which stops sooner, with less transfer of electrons, and where a transfer is real the first may be the better.", "r²SCAN": -2.5, "HSE06": -2.39, "PBEsol": -2.58}]}, {"quantity": "Cl 2p3/2 binding energy from the clean face's vacuum level, in eV", "methods_and_checks": ["Plane-wave PAW DFT in VASP 6.6.1, as the difference of total energies with and without a core hole, corrected on a surface for the hole's periodic images. Each functional takes the same structure, which r²SCAN+rVV10 in our DFT code relaxed, mostly from a learned potential's proposal. Each element's binding energies are tied to one measured line, so the functionals' agreement on their size shows little, and it's their changes between members that test them. The runs have a frozen core, and on our test molecules r²SCAN's 2p shifts of Al, Si, P and S were on average 6 to 7% larger than all-electron PySCF's, by up to 0.6 eV, and some metals' were off by as large a share or more. A small shift whose initial- and final-state parts nearly cancel can be off by a larger one. A member with unlike atoms of an element gives the sort that its note names. Unless the quantity names an element, that atom can be of another element from one member to the next, as the one that binds comes first. Outside metals each face has its own zero, its vacuum level, so a change of binding energy between faces includes that of their potentials, and spectra wouldn't show it as it stands. Members can differ in their site and coverage, and their own records have the known errors."], "members": [{"member": "bare α-Al₂O₃(0001)", "note": "2p3/2 of Cl in TaCl5, bonded to Ta, and to Al of the surface; its sort is unchecked against measurements", "r²SCAN": 204.76, "HSE06": 204.79, "PBEsol": 204.76}, {"member": "hydroxylated α-Al₂O₃(0001), with 15.3 bridging OH per nm²", "note": "2p3/2 of Cl in TaCl5, bonded to Ta; its own record has a doubt; its sort is unchecked against measurements", "r²SCAN": 203.25, "HSE06": 203.26, "PBEsol": 203.26}], "agreement": {"margin": 0.1, "all methods": {"on_each_member's_sign": {"agree": 2, "disagree": 0}, "on_each_pair's_order": {"agree": 1, "disagree": 0}}, "HSE06 against r²SCAN": {"on_each_member's_sign": {"agree": 2, "disagree": 0}, "on_each_pair's_order": {"agree": 1, "disagree": 0}, "mean_difference": 0.02, "mean_absolute_difference_as_percent_of_the_mean_size": 0.0, "mean_absolute_difference_in_changes_between_members_as_percent_of_their_mean_size": 1.3}, "PBEsol against r²SCAN": {"on_each_member's_sign": {"agree": 2, "disagree": 0}, "on_each_pair's_order": {"agree": 1, "disagree": 0}, "mean_difference": 0.005, "mean_absolute_difference_as_percent_of_the_mean_size": 0.0, "mean_absolute_difference_in_changes_between_members_as_percent_of_their_mean_size": 0.7}}}, {"quantity": "shift from free TaCl5's Cl bonded to Ta, in eV", "methods_and_checks": ["Plane-wave PAW DFT in VASP 6.6.1, as the difference of total energies with and without a core hole, corrected on a surface for the hole's periodic images. Each functional takes the same structure, which r²SCAN+rVV10 in our DFT code relaxed, mostly from a learned potential's proposal. Each element's binding energies are tied to one measured line, so the functionals' agreement on their size shows little, and it's their changes between members that test them. The runs have a frozen core, and on our test molecules r²SCAN's 2p shifts of Al, Si, P and S were on average 6 to 7% larger than all-electron PySCF's, by up to 0.6 eV, and some metals' were off by as large a share or more. A small shift whose initial- and final-state parts nearly cancel can be off by a larger one. A member with unlike atoms of an element gives the sort that its note names. Unless the quantity names an element, that atom can be of another element from one member to the next, as the one that binds comes first. Outside metals each face has its own zero, its vacuum level, so a change of binding energy between faces includes that of their potentials, and spectra wouldn't show it as it stands. Members can differ in their site and coverage, and their own records have the known errors."], "members": [{"member": "bare α-Al₂O₃(0001)", "note": "2p3/2 of Cl in TaCl5, bonded to Ta, and to Al of the surface; counted from free TaCl5's Cl bonded to Ta (the mean of 5 such atoms, at 205.97 eV in r²SCAN, which lie from 205.54 to 206.26); its sort is unchecked against measurements", "r²SCAN": -1.21, "HSE06": -1.21, "PBEsol": -1.2}, {"member": "hydroxylated α-Al₂O₃(0001), with 15.3 bridging OH per nm²", "note": "2p3/2 of Cl in TaCl5, bonded to Ta; counted from free TaCl5's Cl bonded to Ta (the mean of 5 such atoms, at 205.97 eV in r²SCAN, which lie from 205.54 to 206.26); its own record has a doubt; its sort is unchecked against measurements", "r²SCAN": -2.72, "HSE06": -2.75, "PBEsol": -2.71}], "agreement": {"margin": 0.1, "all methods": {"on_each_member's_sign": {"agree": 2, "disagree": 0}, "on_each_pair's_order": {"agree": 1, "disagree": 0}}, "HSE06 against r²SCAN": {"on_each_member's_sign": {"agree": 2, "disagree": 0}, "on_each_pair's_order": {"agree": 1, "disagree": 0}, "mean_difference": -0.015, "mean_absolute_difference_as_percent_of_the_mean_size": 0.8, "mean_absolute_difference_in_changes_between_members_as_percent_of_their_mean_size": 2.0}, "PBEsol against r²SCAN": {"on_each_member's_sign": {"agree": 2, "disagree": 0}, "on_each_pair's_order": {"agree": 1, "disagree": 0}, "mean_difference": 0.01, "mean_absolute_difference_as_percent_of_the_mean_size": 0.5, "mean_absolute_difference_in_changes_between_members_as_percent_of_their_mean_size": 0.0}}}, {"quantity": "shift from the substrate's own line, of a surface atom that the species has changed, in eV", "methods_and_checks": ["Plane-wave PAW DFT in VASP 6.6.1, as the difference of total energies with and without a core hole, corrected on a surface for the hole's periodic images. Each functional takes the same structure, which r²SCAN+rVV10 in our DFT code relaxed, mostly from a learned potential's proposal. Each element's binding energies are tied to one measured line, so the functionals' agreement on their size shows little, and it's their changes between members that test them. The runs have a frozen core, and on our test molecules r²SCAN's 2p shifts of Al, Si, P and S were on average 6 to 7% larger than all-electron PySCF's, by up to 0.6 eV, and some metals' were off by as large a share or more. A small shift whose initial- and final-state parts nearly cancel can be off by a larger one. A member with unlike atoms of an element gives the sort that its note names. Unless the quantity names an element, that atom can be of another element from one member to the next, as the one that binds comes first. Outside metals each face has its own zero, its vacuum level, so a change of binding energy between faces includes that of their potentials, and spectra wouldn't show it as it stands. Members can differ in their site and coverage, and their own records have the known errors."], "members": [{"member": "bare α-Al₂O₃(0001)", "note": "1s of surface O bonded to 3 Al, and to Ta of the species; its sort is unchecked against measurements", "r²SCAN": 1.01, "HSE06": 1.08, "PBEsol": 0.98}, {"member": "hydroxylated α-Al₂O₃(0001), with 15.3 bridging OH per nm²", "note": "1s of surface O bonded to H and Al, and to Ta of the species; its own record has a doubt; its sort is unchecked against measurements", "r²SCAN": 1.61, "HSE06": 1.65, "PBEsol": 1.47}], "agreement": {"margin": 0.1, "all methods": {"on_each_member's_sign": {"agree": 2, "disagree": 0}, "on_each_pair's_order": {"agree": 1, "disagree": 0}}, "HSE06 against r²SCAN": {"on_each_member's_sign": {"agree": 2, "disagree": 0}, "on_each_pair's_order": {"agree": 1, "disagree": 0}, "mean_difference": 0.055, "mean_absolute_difference_as_percent_of_the_mean_size": 4.2, "mean_absolute_difference_in_changes_between_members_as_percent_of_their_mean_size": 5.0}, "PBEsol against r²SCAN": {"on_each_member's_sign": {"agree": 2, "disagree": 0}, "on_each_pair's_order": {"agree": 1, "disagree": 0}, "mean_difference": -0.085, "mean_absolute_difference_as_percent_of_the_mean_size": 6.5, "mean_absolute_difference_in_changes_between_members_as_percent_of_their_mean_size": 18.3}}}]}